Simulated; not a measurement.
{"formula": "K2CmF7", "space_group": "C2/c", "property": "orbital make-up of the electronic states", "method": {"name": "r²SCAN, with Löwdin's projections of the states", "program": "our DFT code", "known_error": "In our tests on 61 crystals, our DFT code and VASP agreed within 0.05 eV on a centre and 1 point on a share nine times in ten, but another choice of orbitals often changes a share by 10 to 60% of itself, and typically moves a centre by 0.1 eV, or by 0.3 for an early metal's d and 0.7 for a metal's p."}, "notes": ["Our DFT code projects the states on free atoms' orbitals, made orthogonal by Löwdin's method, and our own script averages over energy, so counts and shares are approximate.", "A shell's centre is the mean energy of the middle 80% of its filled states, over all its element's atoms, and its marks are the means around their 10% and 90% points. Its count includes its share of the bonds, so a formally empty shell has one too.", "What a shell has below the lowest energy that is counted, as in the 2s bands of N, O and F, is left out, so its count can be short.", "Energies are from the valence-band top, and states are counted down to −12 eV, or −17 for K 3p. A shell may have gaps between its marks, so its centre is a mean and needn't be a level. Weight in a distant band can pull a mark far out, and the centre too.", "In reality the 5f states of Cm are much changed by spin–orbit coupling and by correlation, which are left out, so their figures are only a rough guide.", "The shares of the highest filled and the lowest empty state are means over any states that are degenerate with them. Those within 0.3 eV can differ, since a flatter band nearby can outweigh that state.", "The rest of the states lies in shells that aren't named, such as most elements' outer s, or in no orbital, as between the atoms. Most metals' empty p shells aren't projected on, so their neighbours' counts and shares take in part of that weight.", "The d shell of Cm is wide enough to take in part of the neighbours' states, so its weight in the filled states can be too high.", "The remaining notes are on the crystal's structure and ground state.", "Nearly all the compounds of Cm from which the hull is built are copies of like elements' compounds, so a missing competing phase is likelier than usual.", "A partly filled 5f shell has several states in r²SCAN, and a calculation can end in one that is up to 0.1 eV per atom above the lowest, with another gap and another ranking of the magnetic orders.", "The ground state's moments on curium are the spins alone, without the orbital moments that spin–orbit coupling brings. The real moments on curium, and their order, may be quite different, or they may vanish.", "r²SCAN puts the filled 5f levels of curium too high and the empty ones too low, so the real gap may be much wider than r²SCAN's, as it was by 1.5 to 2 eV in our tests of three dioxides.", "r²SCAN can choose the wrong magnetic order, or give one to a crystal that really has none."], "structure": {"cell": {"a": 13.659, "b": 6.647, "c": 8.009, "beta": 125.49}, "sites": [["K", "8f", 0.1728, 0.0126, 0.2376], ["Cm", "4e", 0, 0.5202, 0.25], ["F", "4e", 0, 0.8448, 0.25], ["F", "8f", 0.0774, 0.3673, 0.0719], ["F", "8f", 0.1101, 0.2585, 0.4342], ["F", "8f", 0.1821, 0.4003, 0.8732]], "relaxed_in": "r²SCAN", "starting_structure": "a guess, made by putting other elements into another crystal's structure, with its cell estimated from like compounds, by learned potentials and a fit to DFT's volumes"}, "values": {"filled_shells": {"K 3p": {"electrons_per_atom": 6.0, "centre_eV": -9.3, "lower_mark_eV": -9.4, "upper_mark_eV": -9.2}, "Cm 6d": {"electrons_per_atom": 1.2, "centre_eV": -2.8, "lower_mark_eV": -3.3, "upper_mark_eV": -1.6}, "Cm 5f": {"electrons_per_atom": 6.5, "centre_eV": -1.9, "lower_mark_eV": -3.0, "upper_mark_eV": -0.4}, "F 2p": {"electrons_per_atom": 5.5, "centre_eV": -1.57, "lower_mark_eV": -3.1, "upper_mark_eV": -0.3}}, "shares_within_0.3_eV_of_the_valence_band_top_percent": {"F 2p": 82, "Cm 5f": 17, "the rest": 1}, "shares_within_0.3_eV_of_the_conduction_band_bottom_percent": {"F 2p": 50, "Cm 5f": 48, "the rest": 2}, "shares_of_the_highest_filled_state_percent": {"F 2p": 94, "Cm 5f": 5, "the rest": 1}, "shares_of_the_lowest_empty_state_percent": {"F 2p": 51, "Cm 5f": 47, "the rest": 2}, "other_spins_edge_below_the_valence_band_top_eV": 0.21, "other_spins_edge_above_the_conduction_band_bottom_eV": 2.71, "top_and_bottom_have_opposite_spins": false}, "ground_state": {"method": "r²SCAN", "program": "our DFT code", "energy_above_hull_meV_per_atom": 53, "magnetic_order": "ferromagnetic"}, "notes_on_the_results": {"notes": ["The highest energy at which K 3p holds most of the states is −9.18 eV, and the next band begins 5.55 eV above that."]}, "run_times": {"this_property": ["Our DFT code, r²SCAN single point with density of states (20 atoms, 6×6×6 k-mesh, 11×11×11 k-mesh for the density of states, spin-polarised): 3.9 min on 16 vCPUs (AMD EPYC)."]}}